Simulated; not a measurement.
{"formula": "TiRhZn2", "space_group": "P2_1/m", "property": "optical response and colour of a metal", "method": {"name": "r²SCAN", "program": "dft", "known_error": "In our tests on 21 metals, its reflectance near 633 nm missed the measured one by 4 percentage points in the median, but by 19 to 28 in copper, TiN and AuAl₂, and in an earlier test by 38 in VN."}, "notes": ["The spectrum is that of independent particles, without local fields or spin–orbit coupling. The free electrons' damping isn't calculated, but taken as 0.1 eV. The transitions between bands are smeared by 0.1 eV, and their lifetimes, which would smooth peaks and dips, are left out.", "A reflectance is a flat surface's at normal incidence, and the colour is that of its mirror reflection in daylight. They and ε are means over polarisations. The film is free-standing and has that mean ε, and the sunlight is AM1.5G. The sphere is far smaller than the wavelength, and a value for a range is a mean over photon energy. The dip is the lowest clear local minimum from 390 to 750 nm, and its place is only rough.", "The lowest plasmon is taken as the first energy at which ε₁ rises through zero with an ε₂ under 2, or under 5 if that zero is sharp. The strongest peak of energy loss can lie far higher. Over 8 eV ε₁ often grazes zero, so the plasmon can be many eV wide, and another zero could have counted. Its energy hasn't been tested against measurement."], "values": {"unscreened_plasma_energy_of_free_electrons_eV": 3.66, "least_unscreened_plasma_energy_over_polarisations_eV": 3.03, "polarisation_of_plasmon_and_onset": "in the direction in which the crystal conducts best", "lowest_plasmon_eV": 14.61, "interband_onset_eV": null, "reflectance_percent": {"450 nm": 48, "550 nm": 48, "633 nm": 52, "650 nm": 54}, "permittivity_at_633_nm": {"ε1": 0.55, "ε2": 18}, "dip_in_reflectance": {"wavelength_nm": 470, "reflectance_percent": 48}, "interband_ε2": {"0.5 eV": 53, "0.75 eV": 59, "1 eV": 40, "1.25 eV": 32, "1.5 eV": 26, "2 eV": 18, "3 eV": 18, "5 eV": 9.5}, "colour_CIELAB": {"L*": 75, "a*": 2, "b*": 0, "C*": 2}, "sunlight_absorbed_by_an_opaque_piece_percent": 43, "daylight_through_a_10_nm_film_percent": 26, "width_of_hyperbolic_range_eV": 0.0, "absorption_of_a_small_sphere_in_water_um2_per_um3": {"400 to 700 nm": 13, "700 to 1350 nm": 4.9}, "mean_interband_ε2_from_800_to_2500_nm": 42}, "structure": {"cell": {"a": 5.328, "b": 4.272, "c": 5.423, "beta": 112.55}, "sites": [["Ti", "2e", 0.1383, 0.25, 0.367], ["Rh", "2e", 0.6506, 0.25, 0.3742], ["Zn", "2e", 0.1859, 0.25, 0.8759], ["Zn", "2e", 0.6709, 0.25, 0.8644]], "relaxed_in": "r²SCAN", "starting_structure": "a calculated one from the Alexandria database"}, "ground_state": {"method": "r²SCAN", "program": "dft", "energy_above_hull_meV_per_atom": 71, "magnetic_order": "none"}, "notes_on_the_results": {"notes": ["The free electrons' plasma energy is 3.66 eV (4.7 at 39° from a, 3.0 along b and 3.0 at 16° from c). The plasmon is given for light polarised in the direction in which the crystal conducts best. That polarisation's ε₁ first rises through zero at 2.07 eV, but with an ε₂ of 13 that is too damped to count as a plasmon. The lowest zero that is sharp, or has little loss, is the plasmon at 14.61 eV.", "Up to 8 eV, the mean ε₂ of the transitions between bands has a local peak of 62 at 0.7 eV. For light polarised in the direction in which the crystal conducts best, the ε₂ of the transitions between bands is already over 1 at 0.3 eV, the lowest energy that is looked at, so no onset is given. A clear window, in which it stays under 1 just above the plasmon, is looked for only where the plasmon lies under 5 eV.", "At 633 nm, by axis, ε is −3.7 + 15i at 11° from a, 2.3 + 19i along b and 3.1 + 21i at 12° from c. Depending on the polarisation, the reflectance runs from 51 to 53%, a contrast of 3 points by the unrounded values.", "The absorption of a small sphere of it in water has no strong, clear peak between 0.5 and 5 eV, but rises to 59 μm² per μm³ by 5 eV. The sphere's plasmon needs ε₁ near −3.5 and a small ε₂.", "From 0.35 eV to 2.22 eV, ε₁ is negative for one polarisation and positive for another, and that is the widest of several such stretches. But to count as hyperbolic it has to be larger in size than ε₂ in both, and no such range is 0.05 eV wide. Within that stretch it comes nearest at 0.51 eV, where ε is −33 + 68i at 38° from a and 23 + 49i at 16° from c."]}, "run_times": {"this_property": ["r²SCAN single point with independent-particle optics (8 atoms, 560 k-points, 280-point k-mesh for the optics, 110 bands, k·p interpolation between the k-points): 3.8 min on 4 vCPUs (Intel Xeon)."]}}